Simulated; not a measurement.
{"material": "amorphous SiO₂/largely crystalline HfO₂ with an oxide layer of 75% La and 25% Lu", "family": "dipole layers between amorphous silica and largely crystalline hafnia", "design": {"dopant": "Lu", "codopant": "La", "share": 75}, "added_cations_1e14_per_cm2": {"La": 5.44, "Lu": 1.81}, "method": "Learned potentials made this structure. NEP89 quenched the two films, and PET-MAD relaxed them, and then, with every mass set to 25 u, melted the middle of the stack at 5000 K, held it at 3200 K for 4.5 ps, cooled it to 1400 K in 9 ps and then to 100 K, and relaxed it. r²SCAN at 500 eV (PAW, Γ point, dipole correction) then relaxed it for up to 12 steps, towards 0.12 eV/Å. Atoms tagged 0 stayed where the potentials put them, and those tagged 2 moved as one body. The undoped stacks' and crystalline oxides' values were calculated beforehand in the DFT code, with the same PAW files. A threshold shift is the vacuum step of a blank, which is the same stack with a layer of HfO₂, less this stack's.", "check_against_measurements": "This method missed its check: for six elements, differences between mean shifts were 0.32 V off, where 0.25 was allowed and predicting no change gives 0.44. That supports a large change's direction, and not its size. The other quantities are unchecked. No measured shift was compared for Lu.", "limits": "There is no silicon channel, gate metal or fixed charge, and the layer was put at the interface by hand. The potentials have no explicit long-range electrostatics. PET-MAD's energies favour large dipoles more than r²SCAN's do, so it probably exaggerates differences between layers. The slab's free faces can set its gap. The melt's height is fixed by an assumed volume for each oxide, which the added thickness mostly repeats.", "note": "This is one small glass. Its step scatters from glass to glass by 0.6 to 1.2 V, depending on the layer, so only the mean of many is a prediction. A state's shares are as the DFT code divides it among the atoms, and another division would give other shares.", "zero_of_the_shifts": "The blank only adds HfO₂ to HfO₂, which should shift nothing, yet its vacuum step lies 0.26 ± 0.05 V from that of the stack with no layer, for an unknown cause. So the zero of these shifts is unsure by about that much, and those from the blank were mostly more negative than the measured ones.", "threshold_shift_of_all_cells_V": {"mean": -0.518, "standard_error": 0.065, "cells": 128, "mean_from_the_stack_with_no_layer": -0.254}, "r2SCAN": {"vacuum_step_hafnia_less_silica_eV": -1.564, "slab_gap_eV": 4.279, "highest_filled_state_shares": {"Si": 0.01, "O": 0.93, "Hf": 0.01, "La": 0.03, "Lu": 0.02}, "lowest_empty_state_shares": {"Si": 0.02, "O": 0.48, "Hf": 0.07, "La": 0.38, "Lu": 0.04}, "threshold_shift_V": -0.458, "largest_force_left_eV_per_angstrom": 0.037, "dopants": {"La": {"effective_coordination_number": 5.24, "oxygen_bond_angstrom": 2.41, "share_of_its_oxygens_on_Si": 0.4, "share_of_its_oxygens_on_Hf": 0.64}, "Lu": {"effective_coordination_number": 4.38, "oxygen_bond_angstrom": 2.159, "share_of_its_oxygens_on_Si": 0.78, "share_of_its_oxygens_on_Hf": 0.33}}, "Si_O_Si_bridges": 41, "oxygens_on_one_Si": 14, "O_O_bonds": 0}, "structure_from_the_learned_potentials": {"cell_angstrom": [10.5, 10.5, 29.0], "elements": "Si O Si O Si O Si Si O O O Si O Si O O O Si O O O O Si O Si O O O O Si O O O O O O Si Si Si Si Si O O O O O Si O O O O O O O O O Si O O O Si Si O O O Si O Si O O Si Si O O Hf Hf O O Hf O Hf O O O O Hf Hf O Hf O Hf O O Hf O O O O O Hf O Hf O O O O Hf O O O O Hf O O Hf O O Hf Hf O O Hf O Hf Hf O Hf O O O Hf O O O Hf O O O O O O Hf Hf O La O O La O O La O La La O La O Lu O Lu O O O O", "tags": "01010000111111011111110110011001001011101000011110000010000101001101001012122112212112211222111221112121111122121111221112221212122122122212122211111111111111111111", "positions_angstrom": [[3.743, 9.258, 7.103], [4.833, 4.013, 10.578], [0.996, 9.025, 6.261], [2.602, 2.607, 10.1], [5.669, 6.847, 7.269], [3.729, 0.395, 7.316], [1.188, 6.043, 5.942], [9.689, 3.949, 5.71], [8.007, 7.771, 10.617], [1.652, 8.465, 12.539], [8.479, 4.532, 13.653], [8.728, 1.1, 9.167], [1.242, 7.318, 9.988], [0.78, 6.077, 10.943], [6.398, 7.084, 8.694], [9.065, 9.273, 18.016], [4.856, 1.403, 10.742], [6.921, 4.712, 14.191], [0.324, 4.862, 9.872], [8.6, 9.644, 12.385], [3.002, 3.412, 13.362], [10.08, 6.154, 12.049], [3.985, 4.706, 6.063], [4.968, 6.496, 11.598], [5.077, 0.164, 11.722], [5.349, 4.508, 5.137], [6.988, 3.467, 6.971], [9.249, 2.106, 10.299], [6.282, 9.73, 11.187], [10.188, 5.199, 8.376], [9.614, 4.097, 7.338], [3.724, 9.7, 11.764], [8.946, 6.193, 8.66], [3.477, 3.138, 6.302], [6.002, 4.452, 12.855], [4.702, 2.614, 8.383], [2.173, 4.77, 13.322], [7.851, 9.328, 10.995], [4.2, 2.67, 9.939], [4.295, 1.884, 6.999], [5.716, 5.116, 11.356], [2.595, 9.152, 5.953], [4.532, 5.652, 7.313], [8.241, 4.316, 5.005], [0.747, 9.041, 7.872], [2.085, 5.508, 11.789], [9.821, 5.483, 13.569], [8.61, 10.113, 9.813], [9.798, 6.468, 14.802], [8.18, 1.117, 5.967], [0.695, 7.567, 5.594], [9.844, 1.242, 7.976], [0.072, 10.287, 5.773], [0.232, 5.026, 5.124], [1.585, 9.878, 10.232], [2.716, 5.594, 5.538], [6.854, 4.629, 5.819], [5.634, 1.477, 6.186], [7.288, 1.22, 8.377], [6.417, 3.463, 15.156], [9.772, 1.103, 6.325], [8.393, 10.064, 13.936], [5.046, 8.304, 6.766], [3.22, 8.6, 8.496], [7.122, 5.324, 10.519], [7.638, 6.568, 9.608], [6.85, 6.189, 6.329], [1.693, 8.672, 9.141], [0.929, 5.877, 7.553], [10.278, 2.436, 5.526], [2.032, 9.833, 11.814], [7.044, 1.832, 6.881], [6.582, 10.323, 18.881], [3.133, 3.09, 21.982], [5.215, 1.246, 18.312], [1.884, 6.582, 23.569], [5.988, 4.837, 23.993], [9.581, 6.523, 18.241], [2.699, 10.151, 19.91], [0.738, 4.833, 23.995], [1.885, 3.085, 23.569], [4.321, 1.393, 20.286], [8.382, 3.084, 21.983], [1.288, 8.547, 16.548], [9.547, 9.386, 14.846], [9.796, 8.333, 22.465], [7.134, 3.085, 23.569], [6.733, 6.039, 15.073], [2.97, 3.149, 19.844], [0.74, 8.333, 23.989], [4.547, 8.337, 22.464], [5.662, 10.086, 22.179], [4.241, 6.741, 18.291], [5.543, 8.442, 18.721], [7.091, 4.903, 19.883], [0.74, 1.335, 23.992], [8.382, 6.588, 21.982], [9.268, 1.294, 20.032], [1.748, 4.883, 20.205], [5.129, 9.942, 15.185], [3.181, 4.838, 23.941], [8.189, 6.643, 19.798], [0.41, 6.581, 22.179], [6.837, 2.566, 18.558], [4.278, 8.318, 20.351], [9.425, 3.34, 18.249], [8.315, 9.836, 19.795], [1.638, 6.406, 18.143], [0.412, 3.085, 22.178], [3.131, 10.084, 21.981], [3.502, 0.795, 15.236], [9.797, 4.833, 22.466], [1.744, 1.503, 20.113], [7.04, 8.274, 20.209], [0.323, 1.618, 18.516], [10.419, 1.316, 16.592], [8.432, 1.338, 23.94], [1.883, 10.083, 23.566], [0.393, 8.283, 18.371], [1.788, 8.27, 19.917], [5.345, 8.615, 16.671], [9.797, 1.336, 22.465], [5.989, 1.335, 23.994], [7.133, 6.586, 23.568], [8.206, 3.232, 19.863], [3.182, 8.335, 23.939], [2.961, 6.567, 19.879], [3.181, 1.337, 23.934], [9.62, 8.271, 20.321], [8.428, 4.836, 23.937], [4.547, 4.836, 22.465], [9.568, 4.86, 20.339], [8.432, 8.336, 23.941], [8.381, 10.087, 21.983], [0.372, 4.907, 18.742], [5.661, 3.086, 22.18], [3.132, 6.586, 21.982], [5.99, 8.338, 23.992], [4.145, 2.98, 18.148], [0.408, 10.084, 22.179], [6.916, 6.903, 18.14], [4.549, 1.335, 22.463], [7.135, 10.085, 23.57], [5.661, 6.587, 22.178], [3.1, 7.244, 16.224], [8.432, 1.156, 14.169], [0.592, 4.383, 13.597], [5.65, 4.824, 18.115], [2.814, 5.953, 14.211], [5.892, 1.042, 16.357], [0.735, 2.483, 11.262], [3.84, 8.573, 14.461], [8.119, 2.006, 16.18], [1.157, 10.436, 15.12], [5.318, 0.699, 13.247], [8.185, 7.648, 16.022], [1.496, 3.258, 18.269], [3.517, 7.462, 12.707], [1.056, 10.233, 18.596], [4.583, 2.382, 14.328], [1.464, 0.626, 12.582], [3.966, 10.078, 18.365], [7.018, 9.38, 14.549], [4.285, 4.829, 20.249]]}, "structure_after_r2SCAN": {"cell_angstrom": [10.5, 10.5, 29.0], "elements": "Si O Si O Si O Si Si O O O Si O Si O O O Si O O O O Si O Si O O O O Si O O O O O O Si Si Si Si Si O O O O O Si O O O O O O O O O Si O O O Si Si O O O Si O Si O O Si Si O O Hf Hf O O Hf O Hf O O O O Hf Hf O Hf O Hf O O Hf O O O O O Hf O Hf O O O O Hf O O O O Hf O O Hf O O Hf Hf O O Hf O Hf Hf O Hf O O O Hf O O O Hf O O O O O O Hf Hf O La O O La O O La O La La O La O Lu O Lu O O O O", "tags": "01010000111111011111110110011001001011101000011110000010000101001101001012122112212112211222111221112121111122121111221112221212122122122212122211111111111111111111", "positions_angstrom": [[3.743, 9.258, 7.103], [4.86, 3.968, 10.612], [0.996, 9.025, 6.261], [2.639, 2.547, 10.15], [5.669, 6.847, 7.269], [3.729, 0.395, 7.316], [1.188, 6.043, 5.942], [9.689, 3.949, 5.71], [8.047, 7.635, 10.657], [1.945, 8.577, 12.526], [8.835, 4.438, 13.606], [8.72, 0.968, 9.114], [1.316, 7.31, 9.962], [0.956, 6.006, 10.858], [6.398, 7.084, 8.694], [9.88, 9.207, 17.605], [5.026, 1.391, 10.591], [7.26, 4.761, 14.053], [0.376, 4.817, 9.832], [9.078, 9.653, 11.991], [3.41, 3.426, 13.314], [10.318, 6.117, 12.012], [3.985, 4.706, 6.063], [5.249, 6.419, 11.53], [5.329, 0.184, 11.562], [5.349, 4.508, 5.137], [6.988, 3.467, 6.971], [9.189, 1.844, 10.361], [6.539, 9.735, 11.092], [10.188, 5.199, 8.376], [9.614, 4.097, 7.338], [3.966, 9.726, 11.556], [8.946, 6.193, 8.66], [3.477, 3.138, 6.302], [6.319, 4.339, 12.768], [4.702, 2.614, 8.383], [2.529, 4.734, 13.138], [8.061, 9.232, 10.816], [4.225, 2.645, 9.937], [4.295, 1.884, 6.999], [5.887, 4.99, 11.294], [2.595, 9.152, 5.953], [4.532, 5.652, 7.313], [8.241, 4.316, 5.005], [0.747, 9.041, 7.872], [2.314, 5.453, 11.612], [10.178, 5.398, 13.495], [8.652, 9.881, 9.468], [10.208, 6.356, 14.734], [8.18, 1.117, 5.967], [0.695, 7.567, 5.594], [9.844, 1.242, 7.976], [0.072, 10.287, 5.773], [0.232, 5.026, 5.124], [1.649, 9.899, 10.193], [2.716, 5.594, 5.538], [6.854, 4.629, 5.819], [5.634, 1.477, 6.186], [7.288, 1.22, 8.377], [6.814, 3.614, 15.147], [9.772, 1.103, 6.325], [9.012, 10.158, 13.527], [5.046, 8.304, 6.766], [3.22, 8.6, 8.496], [7.227, 5.154, 10.367], [7.638, 6.51, 9.58], [6.85, 6.189, 6.329], [1.705, 8.673, 9.124], [0.929, 5.877, 7.553], [10.278, 2.436, 5.526], [2.289, 9.894, 11.696], [7.044, 1.832, 6.881], [7.429, 10.31, 18.461], [4.0, 3.059, 21.547], [6.055, 1.237, 17.902], [2.751, 6.551, 23.134], [6.855, 4.805, 23.558], [10.44, 6.482, 17.886], [3.53, 10.112, 19.468], [1.605, 4.802, 23.56], [2.752, 3.053, 23.134], [5.172, 1.378, 19.856], [9.25, 3.052, 21.548], [2.063, 8.389, 16.145], [10.12, 9.446, 14.457], [10.663, 8.301, 22.03], [8.002, 3.053, 23.134], [7.071, 6.172, 14.765], [3.805, 3.11, 19.41], [1.607, 8.302, 23.554], [5.414, 8.305, 22.029], [6.529, 10.055, 21.744], [5.103, 6.725, 17.912], [6.382, 8.431, 18.345], [7.947, 4.875, 19.443], [1.607, 1.303, 23.557], [9.249, 6.556, 21.547], [10.116, 1.267, 19.604], [2.585, 4.824, 19.796], [5.753, 9.977, 14.89], [4.048, 4.806, 23.506], [9.034, 6.616, 19.385], [1.277, 6.55, 21.744], [7.675, 2.537, 18.13], [5.109, 8.301, 19.941], [10.24, 3.346, 17.818], [9.151, 9.812, 19.372], [2.504, 6.338, 17.75], [1.28, 3.053, 21.743], [3.998, 10.052, 21.546], [4.096, 0.775, 15.155], [10.664, 4.801, 22.031], [2.582, 1.457, 19.684], [7.884, 8.261, 19.813], [1.132, 1.577, 18.097], [11.037, 1.299, 16.221], [9.299, 1.307, 23.505], [2.75, 10.052, 23.131], [1.215, 8.211, 17.96], [2.631, 8.238, 19.474], [6.22, 8.608, 16.287], [10.664, 1.304, 22.03], [6.856, 1.303, 23.559], [8.0, 6.554, 23.133], [9.047, 3.212, 19.434], [4.049, 8.303, 23.504], [3.804, 6.515, 19.467], [4.048, 1.305, 23.499], [10.47, 8.26, 19.905], [9.296, 4.804, 23.502], [5.414, 4.804, 22.03], [10.423, 4.807, 19.928], [9.299, 8.304, 23.506], [9.248, 10.055, 21.548], [1.211, 4.859, 18.326], [6.528, 3.054, 21.745], [3.999, 6.554, 21.547], [6.857, 8.306, 23.556], [4.963, 2.962, 17.705], [1.275, 10.052, 21.744], [7.757, 6.897, 17.752], [5.416, 1.303, 22.028], [8.002, 10.054, 23.135], [6.528, 6.555, 21.742], [3.944, 7.141, 15.887], [9.165, 1.265, 13.661], [0.948, 4.304, 13.462], [6.495, 4.795, 17.664], [3.161, 5.977, 13.958], [6.646, 1.068, 15.942], [0.678, 2.354, 11.239], [4.464, 8.589, 14.156], [8.87, 2.145, 15.704], [1.823, 10.313, 14.877], [5.658, 0.757, 13.044], [8.703, 7.82, 15.67], [2.319, 3.202, 17.83], [3.806, 7.517, 12.479], [1.909, 10.205, 18.094], [5.032, 2.429, 14.245], [1.822, 0.707, 12.488], [4.82, 10.041, 17.953], [7.61, 9.563, 14.146], [5.126, 4.788, 19.82]]}, "run_times": ["melt and quench of 2 cells with the learned potential PET-MAD, 64 runs (164 atoms): 2,238 to 6,788 s each on 4 vCPUs (AMD EPYC, Intel Xeon).", "r²SCAN relaxation, 128 runs (164 atoms): 142 to 1,430 s each on 16 vCPUs (AMD EPYC, Intel Xeon).", "HSE06 single point, 4 runs (164 atoms): 454 to 847 s each on 16 vCPUs (AMD EPYC, Intel Xeon)."]}